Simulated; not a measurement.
{"material": "amorphous Hf₀.₉Si₀.₁O₁.₄₅N₀.₃₆ on SiGe", "family": "amorphous insulators on silicon, germanium and other cubic channels", "design": {"channel": "SiGe", "host": "Hf", "guest": "Si", "share": 0.1, "nitrogen": 0.2}, "what": "one periodic stack of amorphous Hf₀.₉Si₀.₁O₁.₄₅N₀.₃₆ and SiGe(001), with two interfaces", "formula": "Hf38Ge44N18O73Si48", "method": "A stack is periodic, with two abrupt interfaces on SiGe(001), and has no native oxide, interlayer, hydrogen or fixed charge. The insulator has just enough extra anions to take the electrons of the faces' cut bonds. The channel is an unstrained, ordered cell of eight atoms, and not a random alloy. The insulator was melted and quenched between the faces by the learned potential PET-MAD, with every mass set to 25 u, under restraints that keep the channel whole, its back bonds free of anions, the anions apart and the film unpolarised. Then r²SCAN relaxed it for up to about eight steps at one k-point, with the channel's inner planes held, and lined up the two sides by the potentials at their atoms. The insulator's edges are medians over 6 cells of the glass alone, which PET-MAD quenched and r²SCAN relaxed. They are from PBE0 with 1/ε∞ of exact exchange, in one snapshot of PET-MAD's zero-point and 300 K vibrations. The channel's edges are HSE06's at r²SCAN's lattice, with the valence edge raised as spin–orbit coupling raises r²SCAN's. The code is our DFT code, but for the channel's lattice and spin–orbit shift and the glass's ε∞, which are VASP's.", "check_against_measurements": {"summary": "This method failed its check, against internal photoemission from one group on 12 channels and photoemission from seven groups on silicon. Between channels, a change in the insulator's conduction edge over the channel's valence edge was 0.68 eV off (root mean square), where 0.5 was allowed and predicting no change gives 0.70. A change of insulator was 0.69 eV off for electrons, against 0.64, and 0.87 for holes, against 0.92. Without silica, both were about twice as far off as predicting no change. Against internal photoemission, the conduction edges of insulators other than silica lay 0.5 eV too low on silicon, on average, and 0.5 eV too high on germanium. Barriers for holes were 0.7 eV too high on average, and Al₂O₃'s and HfO₂'s on silicon 0.9 to 2.3 eV too high. Nine of the alloy channels weren't compared, SiGe among them. The channel's gap, which the barrier for electrons subtracts, is unchecked, as are the density, the permittivity and the bonds.", "properties": {}}, "caveats": ["The potential feels no long-range field, and it sets where the ions near the interface end up, and so the interface's dipole. Melting eight pairs again in r²SCAN moved their mean barriers by up to 0.7 eV, and the standard errors leave that out.", "A stack has a gap if r²SCAN gives it over 0.3 eV at its one k-point. The others are averaged in, and the mean is unsound if they are the majority.", "By our own rule, a cell is partly crystallised if its cations' strongest Bragg peak is over half a perfect crystal's. Glassy ones have 0.15 to 0.4 of it, and some lie between.", "The hybrid's gaps of these glasses can miss those of real films by about 2 eV either way. Silica's is 9.9 eV against a measured 8.9 (Afanas'ev and Stesmans, 2000)."], "this_stack": {"electron_barrier_ev": 1.657, "hole_barrier_ev": 2.403, "r2scan_gap_at_one_k_point_ev": 0.5}, "mean_of_all_stacks": {"electron_barrier_ev": 1.6, "hole_barrier_ev": 2.46, "percent_with_a_gap": 90.0}, "partly_crystallised": false, "strongest_bragg_peak_of_the_cations": 0.296, "mean_atom_of_the_channel_faces": {"bonds_to_insulator_anions": 1.938, "bonds_to_insulator_cations": 0.188, "bonds_along_the_face": 0.0, "share_with_under_four_bonds": 0.062}, "largest_force_left_ev_angstrom": 0.1, "quench_ps": 13.8, "structure_from_learned_potential": {"lattice_angstrom": [[11.106, 0.0, 0.0], [0.0, 11.106, 0.0], [0.0, 0.0, 30.167]], "sites_fractional": [["Si", 0.0337, 0.0191, 0.4586], ["Ge", 0.2438, 0.2374, 0.4556], ["Si", 0.0305, 0.5424, 0.4735], ["Ge", 0.2568, 0.7162, 0.4635], ["Si", 0.5191, 0.0347, 0.4635], ["Ge", 0.7373, 0.2387, 0.4653], ["Si", 0.5423, 0.5239, 0.4643], ["Ge", 0.7481, 0.7554, 0.4694], ["Si", 0.1194, 0.3915, 0.4203], ["Ge", 0.3889, 0.1301, 0.4103], ["Si", 0.139, 0.8722, 0.4167], ["Ge", 0.3944, 0.6131, 0.4144], ["Si", 0.6312, 0.3783, 0.4166], ["Ge", 0.8882, 0.1318, 0.4166], ["Si", 0.6212, 0.881, 0.4186], ["Ge", 0.8888, 0.6361, 0.4201], ["Si", 0.0072, 0.2596, 0.3703], ["Ge", 0.2536, 0.0019, 0.3685], ["Si", 0.0101, 0.753, 0.3701], ["Ge", 0.2488, 0.5003, 0.3698], ["Si", 0.5108, 0.258, 0.3677], ["Ge", 0.7501, 0.0042, 0.3714], ["Si", 0.5057, 0.7544, 0.3698], ["Ge", 0.757, 0.5068, 0.3714], ["Si", 0.1223, 0.125, 0.3221], ["Ge", 0.3778, 0.375, 0.3221], ["Si", 0.1223, 0.625, 0.3221], ["Ge", 0.3778, 0.875, 0.3221], ["Si", 0.6223, 0.125, 0.3221], ["Ge", 0.8778, 0.375, 0.3221], ["Si", 0.6223, 0.625, 0.3221], ["Ge", 0.8778, 0.875, 0.3221], ["Si", 0.0027, 0.0, 0.2761], ["Ge", 0.2472, 0.25, 0.2761], ["Si", 0.0027, 0.5, 0.2761], ["Ge", 0.2472, 0.75, 0.2761], ["Si", 0.5027, 0.0, 0.2761], ["Ge", 0.7472, 0.25, 0.2761], ["Si", 0.5027, 0.5, 0.2761], ["Ge", 0.7472, 0.75, 0.2761], ["Si", 0.1223, 0.375, 0.2301], ["Ge", 0.3778, 0.125, 0.2301], ["Si", 0.1223, 0.875, 0.2301], ["Ge", 0.3778, 0.625, 0.2301], ["Si", 0.6223, 0.375, 0.2301], ["Ge", 0.8778, 0.125, 0.2301], ["Si", 0.6223, 0.875, 0.2301], ["Ge", 0.8778, 0.625, 0.2301], ["Si", 0.0027, 0.25, 0.1841], ["Ge", 0.2472, 0.0, 0.1841], ["Si", 0.0027, 0.75, 0.1841], ["Ge", 0.2472, 0.5, 0.1841], ["Si", 0.5027, 0.25, 0.1841], ["Ge", 0.7472, 0.0, 0.1841], ["Si", 0.5027, 0.75, 0.1841], ["Ge", 0.7472, 0.5, 0.1841], ["Si", 0.1223, 0.125, 0.1381], ["Ge", 0.3778, 0.375, 0.1381], ["Si", 0.1223, 0.625, 0.1381], ["Ge", 0.3778, 0.875, 0.1381], ["Si", 0.6223, 0.125, 0.1381], ["Ge", 0.8778, 0.375, 0.1381], ["Si", 0.6223, 0.625, 0.1381], ["Ge", 0.8778, 0.875, 0.1381], ["Si", 0.9975, 0.0052, 0.0944], ["Ge", 0.2469, 0.2525, 0.0874], ["Si", 0.0012, 0.4976, 0.0875], ["Ge", 0.2436, 0.7516, 0.0946], ["Si", 0.5044, 0.9993, 0.089], ["Ge", 0.7451, 0.2505, 0.0925], ["Si", 0.4933, 0.5091, 0.093], ["Ge", 0.7479, 0.7425, 0.0901], ["Si", 0.121, 0.3786, 0.0367], ["Ge", 0.3823, 0.1257, 0.041], ["Si", 0.1078, 0.8681, 0.0529], ["Ge", 0.3697, 0.6375, 0.046], ["Si", 0.6155, 0.3816, 0.0521], ["Ge", 0.8756, 0.1244, 0.0472], ["Si", 0.6217, 0.8649, 0.0435], ["Ge", 0.8704, 0.6154, 0.0393], ["Si", 0.0169, 0.2178, 0.9984], ["Ge", 0.2237, 0.9958, 0.006], ["Si", 0.9959, 0.7539, 0.0002], ["Ge", 0.2224, 0.5535, 0.9917], ["Si", 0.5077, 0.2681, 0.0014], ["Ge", 0.7845, 0.9584, 0.0026], ["Si", 0.5081, 0.7335, 0.9961], ["Ge", 0.7102, 0.5011, 0.9939], ["O", 0.6164, 0.1941, 0.9786], ["O", 0.784, 0.5414, 0.5812], ["O", 0.6804, 0.1279, 0.6679], ["O", 0.8141, 0.3393, 0.6355], ["Hf", 0.1148, 0.5228, 0.749], ["O", 0.4882, 0.4905, 0.5131], ["Hf", 0.815, 0.6376, 0.7361], ["N", 0.4449, 0.0062, 0.5132], ["N", 0.4269, 0.2711, 0.7885], ["O", 0.006, 0.8417, 0.8964], ["Hf", 0.5413, 0.6222, 0.8221], ["O", 0.3445, 0.4037, 0.72], ["O", 0.5894, 0.9829, 0.7339], ["O", 0.0683, 0.4747, 0.6815], ["O", 0.4255, 0.4209, 0.8732], ["N", 0.9005, 0.8577, 0.972], ["O", 0.7458, 0.0569, 0.5746], ["O", 0.628, 0.6171, 0.7161], ["Si", 0.3654, 0.4052, 0.7748], ["Hf", 0.9403, 0.3416, 0.6899], ["O", 0.3258, 0.2448, 0.5069], ["O", 0.4448, 0.1861, 0.6969], ["N", 0.1475, 0.1079, 0.4778], ["O", 0.0501, 0.3458, 0.7489], ["O", 0.2152, 0.9012, 0.9523], ["Hf", 0.6898, 0.89, 0.808], ["O", 0.4422, 0.362, 0.9681], ["O", 0.9104, 0.1773, 0.717], ["Hf", 0.252, 0.508, 0.8672], ["N", 0.2444, 0.4737, 0.7987], ["Hf", 0.2612, 0.0856, 0.5301], ["O", 0.7178, 0.2378, 0.7625], ["Hf", 0.1717, 0.8694, 0.751], ["O", 0.3364, 0.7524, 0.6051], ["O", 0.2571, 0.0929, 0.8077], ["Hf", 0.5274, 0.0125, 0.8788], ["O", 0.261, 0.5401, 0.572], ["O", 0.6422, 0.6264, 0.4704], ["O", 0.2373, 0.1937, 0.7261], ["O", 0.3359, 0.9324, 0.8743], ["N", 0.8456, 0.9572, 0.6818], ["Hf", 0.4256, 0.0862, 0.7583], ["O", 0.9024, 0.0646, 0.899], ["O", 0.5656, 0.2636, 0.5899], ["O", 0.1859, 0.16, 0.5824], ["O", 0.0099, 0.9755, 0.6167], ["O", 0.1161, 0.8601, 0.6794], ["Hf", 0.909, 0.9749, 0.5618], ["O", 0.944, 0.2568, 0.9521], ["Hf", 0.4354, 0.5876, 0.5635], ["Hf", 0.7016, 0.6817, 0.6089], ["Hf", 0.5837, 0.1156, 0.553], ["N", 0.6289, 0.1268, 0.4845], ["O", 0.2757, 0.3203, 0.6467], ["Hf", 0.5682, 0.8012, 0.7207], ["O", 0.0156, 0.7971, 0.5672], ["N", 0.8028, 0.8324, 0.5975], ["Hf", 0.6621, 0.4143, 0.7601], ["N", 0.692, 0.413, 0.9385], ["Hf", 0.4334, 0.8705, 0.562], ["O", 0.1342, 0.3838, 0.8854], ["O", 0.1229, 0.8131, 0.8088], ["Hf", 0.4755, 0.5405, 0.6854], ["O", 0.3499, 0.7214, 0.5182], ["Hf", 0.4994, 0.2681, 0.8487], ["Hf", 0.0081, 0.0371, 0.6814], ["Si", 0.2745, 0.0682, 0.8609], ["O", 0.3873, 0.1494, 0.882], ["O", 0.8174, 0.4478, 0.7241], ["Hf", 0.7609, 0.0698, 0.7256], ["N", 0.6478, 0.1628, 0.8801], ["Hf", 0.1777, 0.7274, 0.5585], ["O", 0.2444, 0.9079, 0.5529], ["Hf", 0.0692, 0.9915, 0.928], ["Hf", 0.6921, 0.9599, 0.6314], ["Hf", 0.8257, 0.9012, 0.9048], ["Si", 0.059, 0.2155, 0.5964], ["Hf", 0.103, 0.1731, 0.7722], ["O", 0.4829, 0.5016, 0.7751], ["N", 0.1021, 0.0964, 0.9852], ["O", 0.7661, 0.3076, 0.5184], ["O", 0.8406, 0.8224, 0.84], ["Si", 0.325, 0.2685, 0.6932], ["N", 0.1328, 0.6432, 0.4943], ["O", 0.5433, 0.7778, 0.792], ["N", 0.5263, 0.9865, 0.5993], ["N", 0.0653, 0.0159, 0.7465], ["O", 0.3381, 0.9325, 0.7432], ["O", 0.5808, 0.3909, 0.6968], ["Hf", 0.7461, 0.218, 0.9336], ["O", 0.8579, 0.6758, 0.6707], ["O", 0.4361, 0.7898, 0.953], ["O", 0.9721, 0.2049, 0.8214], ["O", 0.6512, 0.8803, 0.877], ["O", 0.5611, 0.727, 0.5659], ["O", 0.3947, 0.6631, 0.8643], ["O", 0.9487, 0.1703, 0.5663], ["O", 0.6183, 0.5865, 0.8817], ["O", 0.7464, 0.802, 0.7513], ["O", 0.3102, 0.5671, 0.9391], ["O", 0.9756, 0.6171, 0.7731], ["Hf", 0.3022, 0.768, 0.9078], ["O", 0.304, 0.5569, 0.661], ["Hf", 0.7768, 0.1973, 0.8253], ["O", 0.7907, 0.0347, 0.7938], ["Hf", 0.6438, 0.2884, 0.6462], ["N", 0.717, 0.5618, 0.7997], ["O", 0.1625, 0.6636, 0.8785], ["O", 0.9561, 0.9635, 0.4991], ["O", 0.8433, 0.3125, 0.877], ["O", 0.9628, 0.472, 0.5134], ["Hf", 0.8674, 0.3935, 0.5609], ["Hf", 0.0226, 0.2488, 0.8848], ["Hf", 0.1799, 0.4651, 0.6257], ["O", 0.1885, 0.6832, 0.7283], ["O", 0.4197, 0.7175, 0.6994], ["O", 0.7285, 0.0119, 0.9498], ["O", 0.5331, 0.5489, 0.6228], ["O", 0.6571, 0.3533, 0.8284], ["N", 0.5309, 0.0378, 0.8158], ["N", 0.5859, 0.6101, 0.9795], ["Hf", 0.0021, 0.7246, 0.8444], ["O", 0.0462, 0.3667, 0.5921], ["O", 0.0392, 0.2053, 0.6507], ["Hf", 0.2548, 0.7304, 0.6659], ["O", 0.115, 0.6643, 0.6245], ["Hf", 0.5141, 0.4978, 0.9308], ["N", 0.1459, 0.1058, 0.8858], ["Hf", 0.9666, 0.7918, 0.6343], ["Hf", 0.7672, 0.4889, 0.8655], ["O", 0.1055, 0.6698, 0.9779], ["O", 0.9124, 0.5811, 0.8708], ["O", 0.6258, 0.8023, 0.6577]]}, "structure_after_r2scan": {"lattice_angstrom": [[11.106, 0.0, 0.0], [0.0, 11.106, 0.0], [0.0, 0.0, 30.167]], "sites_fractional": [["Si", 0.0294, 0.0129, 0.4582], ["Ge", 0.2389, 0.2307, 0.4569], ["Si", 0.0248, 0.5416, 0.472], ["Ge", 0.2551, 0.7139, 0.4621], ["Si", 0.5162, 0.0291, 0.4635], ["Ge", 0.7338, 0.2339, 0.4649], ["Si", 0.5361, 0.5192, 0.4628], ["Ge", 0.7385, 0.7505, 0.476], ["Si", 0.1175, 0.3878, 0.4193], ["Ge", 0.3858, 0.1256, 0.4095], ["Si", 0.1364, 0.8693, 0.4162], ["Ge", 0.392, 0.6125, 0.413], ["Si", 0.6298, 0.3744, 0.4164], ["Ge", 0.8853, 0.1286, 0.4166], ["Si", 0.624, 0.8764, 0.417], ["Ge", 0.8788, 0.6413, 0.419], ["Si", 0.004, 0.2564, 0.3703], ["Ge", 0.2498, 0.9983, 0.3681], ["Si", 0.008, 0.7504, 0.3699], ["Ge", 0.2472, 0.4984, 0.3695], ["Si", 0.5089, 0.2559, 0.3679], ["Ge", 0.7483, 0.0028, 0.3709], ["Si", 0.5056, 0.754, 0.3694], ["Ge", 0.7549, 0.5051, 0.3714], ["Si", 0.1223, 0.125, 0.3221], ["Ge", 0.3778, 0.375, 0.3221], ["Si", 0.1223, 0.625, 0.3221], ["Ge", 0.3778, 0.875, 0.3221], ["Si", 0.6223, 0.125, 0.3221], ["Ge", 0.8778, 0.375, 0.3221], ["Si", 0.6223, 0.625, 0.3221], ["Ge", 0.8778, 0.875, 0.3221], ["Si", 0.0027, 0.0, 0.2761], ["Ge", 0.2472, 0.25, 0.2761], ["Si", 0.0027, 0.5, 0.2761], ["Ge", 0.2472, 0.75, 0.2761], ["Si", 0.5027, 0.0, 0.2761], ["Ge", 0.7472, 0.25, 0.2761], ["Si", 0.5027, 0.5, 0.2761], ["Ge", 0.7472, 0.75, 0.2761], ["Si", 0.1223, 0.375, 0.2301], ["Ge", 0.3778, 0.125, 0.2301], ["Si", 0.1223, 0.875, 0.2301], ["Ge", 0.3778, 0.625, 0.2301], ["Si", 0.6223, 0.375, 0.2301], ["Ge", 0.8778, 0.125, 0.2301], ["Si", 0.6223, 0.875, 0.2301], ["Ge", 0.8778, 0.625, 0.2301], ["Si", 0.0027, 0.25, 0.1841], ["Ge", 0.2472, 0.0, 0.1841], ["Si", 0.0027, 0.75, 0.1841], ["Ge", 0.2472, 0.5, 0.1841], ["Si", 0.5027, 0.25, 0.1841], ["Ge", 0.7472, 0.0, 0.1841], ["Si", 0.5027, 0.75, 0.1841], ["Ge", 0.7472, 0.5, 0.1841], ["Si", 0.1223, 0.125, 0.1381], ["Ge", 0.3778, 0.375, 0.1381], ["Si", 0.1223, 0.625, 0.1381], ["Ge", 0.3778, 0.875, 0.1381], ["Si", 0.6223, 0.125, 0.1381], ["Ge", 0.8778, 0.375, 0.1381], ["Si", 0.6223, 0.625, 0.1381], ["Ge", 0.8778, 0.875, 0.1381], ["Si", 0.9971, 0.0056, 0.0943], ["Ge", 0.2461, 0.2522, 0.0874], ["Si", 0.9997, 0.4978, 0.0876], ["Ge", 0.2438, 0.7516, 0.0946], ["Si", 0.504, 0.9993, 0.0889], ["Ge", 0.744, 0.251, 0.0927], ["Si", 0.4934, 0.509, 0.0927], ["Ge", 0.7463, 0.7425, 0.0901], ["Si", 0.1171, 0.3763, 0.0363], ["Ge", 0.3814, 0.1253, 0.0404], ["Si", 0.1081, 0.8686, 0.0528], ["Ge", 0.3701, 0.6384, 0.0451], ["Si", 0.6144, 0.3804, 0.0514], ["Ge", 0.8733, 0.125, 0.0465], ["Si", 0.6208, 0.8641, 0.0426], ["Ge", 0.869, 0.6161, 0.0391], ["Si", 0.0133, 0.2159, 0.9973], ["Ge", 0.2206, 0.9976, 0.0062], ["Si", 0.9964, 0.7546, 0.001], ["Ge", 0.2198, 0.5527, 0.9927], ["Si", 0.5071, 0.266, 0.0011], ["Ge", 0.7856, 0.9569, 0.003], ["Si", 0.5077, 0.7318, 0.9948], ["Ge", 0.7083, 0.4977, 0.9929], ["O", 0.6161, 0.1905, 0.9789], ["O", 0.7779, 0.539, 0.5793], ["O", 0.6765, 0.1299, 0.6676], ["O", 0.8146, 0.3367, 0.6321], ["Hf", 0.1084, 0.5123, 0.7482], ["O", 0.4819, 0.4854, 0.5113], ["Hf", 0.8059, 0.6254, 0.7344], ["N", 0.4406, 0.9977, 0.5119], ["N", 0.4185, 0.2606, 0.7893], ["O", 0.0024, 0.8379, 0.8954], ["Hf", 0.5298, 0.6098, 0.8206], ["O", 0.3268, 0.3887, 0.7201], ["O", 0.5851, 0.9735, 0.7314], ["O", 0.0645, 0.4605, 0.6794], ["O", 0.4206, 0.4192, 0.8724], ["N", 0.9042, 0.8595, 0.9714], ["O", 0.7395, 0.0478, 0.5733], ["O", 0.6197, 0.6079, 0.7125], ["Si", 0.3557, 0.3935, 0.7743], ["Hf", 0.9372, 0.3315, 0.6904], ["O", 0.3222, 0.2362, 0.5075], ["O", 0.4186, 0.167, 0.7001], ["N", 0.1432, 0.1014, 0.4775], ["O", 0.0342, 0.3444, 0.7503], ["O", 0.2137, 0.899, 0.9517], ["Hf", 0.6862, 0.8769, 0.8074], ["O", 0.4425, 0.3547, 0.9656], ["O", 0.9161, 0.1651, 0.7199], ["Hf", 0.2449, 0.4995, 0.8673], ["N", 0.2386, 0.4678, 0.7987], ["Hf", 0.256, 0.0761, 0.5304], ["O", 0.714, 0.2277, 0.7616], ["Hf", 0.1668, 0.8532, 0.7502], ["O", 0.3301, 0.7427, 0.6029], ["O", 0.2489, 0.0807, 0.8047], ["Hf", 0.5194, 0.0009, 0.8774], ["O", 0.2554, 0.5319, 0.5698], ["O", 0.6339, 0.6238, 0.4682], ["O", 0.1962, 0.1888, 0.7181], ["O", 0.3268, 0.9232, 0.8722], ["N", 0.8382, 0.9526, 0.6806], ["Hf", 0.4209, 0.0686, 0.7594], ["O", 0.8953, 0.062, 0.897], ["O", 0.5648, 0.2586, 0.5884], ["O", 0.1794, 0.1488, 0.5825], ["O", 0.0038, 0.9627, 0.6155], ["O", 0.1102, 0.8484, 0.6777], ["Hf", 0.9035, 0.9632, 0.5603], ["O", 0.9393, 0.2504, 0.9508], ["Hf", 0.4306, 0.5798, 0.5629], ["Hf", 0.6975, 0.6755, 0.6105], ["Hf", 0.5793, 0.1095, 0.5526], ["N", 0.6247, 0.1222, 0.483], ["O", 0.2716, 0.3104, 0.6442], ["Hf", 0.5599, 0.7912, 0.7195], ["O", 0.0085, 0.7863, 0.5652], ["N", 0.7965, 0.8256, 0.5973], ["Hf", 0.6523, 0.4016, 0.7583], ["N", 0.6905, 0.4099, 0.937], ["Hf", 0.4302, 0.8625, 0.5615], ["O", 0.1294, 0.372, 0.8833], ["O", 0.1179, 0.7916, 0.8071], ["Hf", 0.4673, 0.529, 0.6842], ["O", 0.3454, 0.7146, 0.5162], ["Hf", 0.491, 0.2645, 0.8497], ["Hf", 0.004, 0.0246, 0.6804], ["Si", 0.2654, 0.0584, 0.8584], ["O", 0.3796, 0.1397, 0.8788], ["O", 0.8047, 0.4349, 0.7204], ["Hf", 0.7548, 0.0635, 0.7251], ["N", 0.6385, 0.1542, 0.8795], ["Hf", 0.1724, 0.7192, 0.5569], ["O", 0.2375, 0.8993, 0.551], ["Hf", 0.0671, 0.985, 0.9288], ["Hf", 0.6868, 0.9554, 0.6311], ["Hf", 0.8227, 0.8981, 0.9044], ["Si", 0.0499, 0.2039, 0.5942], ["Hf", 0.0832, 0.1574, 0.7694], ["O", 0.4731, 0.4909, 0.7718], ["N", 0.101, 0.097, 0.9836], ["O", 0.7647, 0.3049, 0.5173], ["O", 0.8359, 0.812, 0.8402], ["Si", 0.305, 0.2554, 0.6924], ["N", 0.1294, 0.6403, 0.4912], ["O", 0.5389, 0.7642, 0.7908], ["N", 0.5195, 0.9831, 0.5984], ["N", 0.0552, 0.9942, 0.7464], ["O", 0.3341, 0.9176, 0.7421], ["O", 0.5687, 0.3766, 0.6951], ["Hf", 0.7416, 0.2083, 0.9328], ["O", 0.8451, 0.666, 0.6673], ["O", 0.4364, 0.7853, 0.951], ["O", 0.961, 0.196, 0.82], ["O", 0.649, 0.8757, 0.8771], ["O", 0.5541, 0.7199, 0.5656], ["O", 0.3876, 0.6581, 0.8635], ["O", 0.9461, 0.1525, 0.5627], ["O", 0.6122, 0.5783, 0.8792], ["O", 0.7402, 0.7901, 0.7499], ["O", 0.3054, 0.5631, 0.9395], ["O", 0.9664, 0.6074, 0.7685], ["Hf", 0.2965, 0.7592, 0.908], ["O", 0.2981, 0.5457, 0.6586], ["Hf", 0.7691, 0.1862, 0.8251], ["O", 0.7825, 0.0241, 0.793], ["Hf", 0.6454, 0.2893, 0.6436], ["N", 0.7074, 0.5496, 0.7969], ["O", 0.1556, 0.6543, 0.8793], ["O", 0.9496, 0.9531, 0.497], ["O", 0.8349, 0.3034, 0.8759], ["O", 0.9571, 0.4749, 0.5122], ["Hf", 0.8632, 0.393, 0.56], ["Hf", 0.0149, 0.2395, 0.8834], ["Hf", 0.1751, 0.4534, 0.6232], ["O", 0.1835, 0.6705, 0.7257], ["O", 0.4129, 0.7074, 0.6966], ["O", 0.7273, 0.0074, 0.95], ["O", 0.5281, 0.5369, 0.6217], ["O", 0.6496, 0.3429, 0.827], ["N", 0.5288, 0.0174, 0.8144], ["N", 0.5856, 0.6085, 0.9781], ["Hf", 0.9968, 0.7169, 0.8455], ["O", 0.0424, 0.3547, 0.5881], ["O", 0.022, 0.1947, 0.6477], ["Hf", 0.2485, 0.7194, 0.664], ["O", 0.1089, 0.6531, 0.6223], ["Hf", 0.5136, 0.4949, 0.9306], ["N", 0.1368, 0.0961, 0.8833], ["Hf", 0.9614, 0.7807, 0.6324], ["Hf", 0.7604, 0.4786, 0.864], ["O", 0.1047, 0.6696, 0.978], ["O", 0.9078, 0.568, 0.8668], ["O", 0.6171, 0.7998, 0.6567]]}, "definitions": "The barrier for holes is the channel's valence edge less the insulator's, and that for electrons is the insulator's conduction edge less the channel's. By our own rule, the glass's valence edge passes over one filled level for every 20 anions, which in oxides usually puts it 0.2 to 0.7 eV under the highest, and with nitrogen can put it further. Its conduction edge passes over up to as many empty levels that are spread over fewer than ten atoms.", "run_times": ["r²SCAN and HSE06 on the channel's crystal in our DFT code (8 atoms): 40 s on 16 vCPUs (AMD EPYC).", "melt, quench and vibrations of the glass with PET-MAD, 6 runs (107 atoms): 871 to 2,624 s each on 4 vCPUs (AMD EPYC, Intel Xeon).", "r²SCAN relaxation of the glass in our DFT code, 6 runs (107 atoms): 244 to 1,054 s each on 16 vCPUs (AMD EPYC, Intel Xeon).", "levels of the glass in our DFT code, once with HSE06 and twice with dielectric-dependent PBE0, 6 runs (107 atoms): 476 to 722 s each on 16 vCPUs (AMD EPYC, Intel Xeon).", "melt and quench of the insulator on the channel with PET-MAD, 10 runs (221 atoms): 523 to 1,622 s each on 16 vCPUs (AMD EPYC, Intel Xeon).", "r²SCAN relaxation of the stack in our DFT code, 10 runs (221 atoms): 189 to 489 s each on 16 vCPUs (AMD EPYC)."]}